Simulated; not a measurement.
{"series": "the step X–Y + H₂ → X–H + H–Y (X and Y are the bond's own atoms), at the bonds of one interface in a stack of SiO₂ on strained Si₀.₇₅Ge₀.₂₅(001), at interface 1, strained Si₀.₇₅Ge₀.₂₅(001) under SiO₂", "what_changes": "the bond", "about": "These values are gathered from the members' own records, and the series may have further members that aren't given here. A pair of members is compared in the methods that have both. The methods disagree on it if two put it in opposite orders, each by more than any stated margin, and it's otherwise too close to tell if one is within that margin. Signs are counted likewise. A percentage is null where the mean size is within the margin. Agreement between methods doesn't show that they're right.", "quantities": [{"quantity": "the barrier from the start, in eV", "methods_and_checks": ["Plane-wave PAW DFT, with waves that fade out about a cutoff of 510 eV and end at 561, the one k-point (¼, ¼, ¼) and 0.01 eV of Gaussian smearing. A learned potential proposed each route, and r²SCAN and HSE06 each relaxed its ends and its elastic band, unless a member's note says otherwise. The other hybrids are single points on HSE06's path, and the other functionals on r²SCAN's. Each member has its own lowest route, so the partner atoms can differ, as well as what the series changes. A route has a start and an end. Each is this route's own local minimum, with the reactants or the products side by side, and their lowest form can lie well under it. Against 10 measured activation energies of H₂'s reaction with dangling bonds and of the H's loss, with zero-point terms, HSE06 was 0.35 eV off on average (16% of their size). That missed our marks, but beat predicting no change between like cases. The others' mean misses were: HISS 0.36 eV (17%), r²SCAN 0.39 eV (18%). At the Si and Ge of a channel, its barriers counted from H₂ in the gas were on average 0.33 eV too low (21%), and its energies to free an H atom 0.48 eV too high (18%). Some of the measured barriers count from H₂ dissolved in the oxide, which could move that first error by 0.1 eV (6%) either way. Those are all in Si, SiGe, SiC or SiO₂, and no other material's, passivant's or step's energy was checked. On SiO₂ on strained Si₀.₇₅Ge₀.₂₅(001): The disorder of so small a cell leaves a built-in field of about 0.5 V/nm in the film, in HSE06, which shifts its levels with depth. The alloy's order has two planes of pure Si and two of half Ge in turn, which a trend with depth will follow. The three planes beside interface 2 have no Ge."], "members": [{"member": "one of the stack's own Si–O bonds, at Si104–O144, 0.6 Å into the Si₀.₇₅Ge₀.₂₅ from interface 1, strained Si₀.₇₅Ge₀.₂₅(001) under SiO₂", "note": "In r²SCAN another route's start, with the reactants placed otherwise, lies 0.15 eV under this one's, so the barrier from there is that much higher.", "HSE06": 2.26, "HISS": 2.44, "r²SCAN": 2.35, "r²SCAN+rVV10": 2.35, "RPBE": 2.22}, {"member": "one of the stack's own Si–O bonds, at Si131–O190, 0.8 Å into the amorphous SiO₂ from interface 1, strained Si₀.₇₅Ge₀.₂₅(001) under SiO₂", "HSE06": 3.0, "HISS": 3.15, "r²SCAN": 3.07, "r²SCAN+rVV10": 3.07, "RPBE": 3.03}], "agreement": {"margin": 0.05, "all methods": {"on_each_member's_sign": {"agree": 2, "disagree": 0}, "on_each_pair's_order": {"agree": 1, "disagree": 0}}, "HISS against HSE06": {"on_each_member's_sign": {"agree": 2, "disagree": 0}, "on_each_pair's_order": {"agree": 1, "disagree": 0}, "mean_difference": 0.165, "mean_absolute_difference_as_percent_of_the_mean_size": 6.3, "mean_absolute_difference_in_changes_between_members_as_percent_of_their_mean_size": 4.1}, "r²SCAN against HSE06": {"on_each_member's_sign": {"agree": 2, "disagree": 0}, "on_each_pair's_order": {"agree": 1, "disagree": 0}, "mean_difference": 0.08, "mean_absolute_difference_as_percent_of_the_mean_size": 3.0, "mean_absolute_difference_in_changes_between_members_as_percent_of_their_mean_size": 2.7}, "r²SCAN+rVV10 against HSE06": {"on_each_member's_sign": {"agree": 2, "disagree": 0}, "on_each_pair's_order": {"agree": 1, "disagree": 0}, "mean_difference": 0.08, "mean_absolute_difference_as_percent_of_the_mean_size": 3.0, "mean_absolute_difference_in_changes_between_members_as_percent_of_their_mean_size": 2.7}, "RPBE against HSE06": {"on_each_member's_sign": {"agree": 2, "disagree": 0}, "on_each_pair's_order": {"agree": 1, "disagree": 0}, "mean_difference": -0.005, "mean_absolute_difference_as_percent_of_the_mean_size": 1.3, "mean_absolute_difference_in_changes_between_members_as_percent_of_their_mean_size": 9.5}}}, {"quantity": "the reverse barrier, in eV", "methods_and_checks": ["Plane-wave PAW DFT, with waves that fade out about a cutoff of 510 eV and end at 561, the one k-point (¼, ¼, ¼) and 0.01 eV of Gaussian smearing. A learned potential proposed each route, and r²SCAN and HSE06 each relaxed its ends and its elastic band, unless a member's note says otherwise. The other hybrids are single points on HSE06's path, and the other functionals on r²SCAN's. Each member has its own lowest route, so the partner atoms can differ, as well as what the series changes. A route has a start and an end. Each is this route's own local minimum, with the reactants or the products side by side, and their lowest form can lie well under it. Against 10 measured activation energies of H₂'s reaction with dangling bonds and of the H's loss, with zero-point terms, HSE06 was 0.35 eV off on average (16% of their size). That missed our marks, but beat predicting no change between like cases. The others' mean misses were: HISS 0.36 eV (17%), r²SCAN 0.39 eV (18%). At the Si and Ge of a channel, its barriers counted from H₂ in the gas were on average 0.33 eV too low (21%), and its energies to free an H atom 0.48 eV too high (18%). Some of the measured barriers count from H₂ dissolved in the oxide, which could move that first error by 0.1 eV (6%) either way. Those are all in Si, SiGe, SiC or SiO₂, and no other material's, passivant's or step's energy was checked. On SiO₂ on strained Si₀.₇₅Ge₀.₂₅(001): The disorder of so small a cell leaves a built-in field of about 0.5 V/nm in the film, in HSE06, which shifts its levels with depth. The alloy's order has two planes of pure Si and two of half Ge in turn, which a trend with depth will follow. The three planes beside interface 2 have no Ge."], "members": [{"member": "one of the stack's own Si–O bonds, at Si104–O144, 0.6 Å into the Si₀.₇₅Ge₀.₂₅ from interface 1, strained Si₀.₇₅Ge₀.₂₅(001) under SiO₂", "note": "In r²SCAN another route's start, with the reactants placed otherwise, lies 0.15 eV under this one's, so the barrier from there is that much higher.", "HSE06": 0.68, "HISS": 0.8, "r²SCAN": 0.6, "r²SCAN+rVV10": 0.6, "RPBE": 0.52}, {"member": "one of the stack's own Si–O bonds, at Si131–O190, 0.8 Å into the amorphous SiO₂ from interface 1, strained Si₀.₇₅Ge₀.₂₅(001) under SiO₂", "HSE06": 0.71, "HISS": 0.79, "r²SCAN": 0.68, "r²SCAN+rVV10": 0.69, "RPBE": 0.63}], "agreement": {"margin": 0.05, "all methods": {"on_each_member's_sign": {"agree": 2, "disagree": 0}, "on_each_pair's_order": {"agree": 0, "disagree": 0, "too_close_to_tell": 1}}, "HISS against HSE06": {"on_each_member's_sign": {"agree": 2, "disagree": 0}, "on_each_pair's_order": {"agree": 0, "disagree": 0, "too_close_to_tell": 1}, "mean_difference": 0.1, "mean_absolute_difference_as_percent_of_the_mean_size": 14.4, "mean_absolute_difference_in_changes_between_members_as_percent_of_their_mean_size": null}, "r²SCAN against HSE06": {"on_each_member's_sign": {"agree": 2, "disagree": 0}, "on_each_pair's_order": {"agree": 0, "disagree": 0, "too_close_to_tell": 1}, "mean_difference": -0.055, "mean_absolute_difference_as_percent_of_the_mean_size": 7.9, "mean_absolute_difference_in_changes_between_members_as_percent_of_their_mean_size": null}, "r²SCAN+rVV10 against HSE06": {"on_each_member's_sign": {"agree": 2, "disagree": 0}, "on_each_pair's_order": {"agree": 0, "disagree": 0, "too_close_to_tell": 1}, "mean_difference": -0.05, "mean_absolute_difference_as_percent_of_the_mean_size": 7.2, "mean_absolute_difference_in_changes_between_members_as_percent_of_their_mean_size": null}, "RPBE against HSE06": {"on_each_member's_sign": {"agree": 2, "disagree": 0}, "on_each_pair's_order": {"agree": 0, "disagree": 0, "too_close_to_tell": 1}, "mean_difference": -0.12, "mean_absolute_difference_as_percent_of_the_mean_size": 17.3, "mean_absolute_difference_in_changes_between_members_as_percent_of_their_mean_size": null}}}, {"quantity": "the reaction energy, in eV", "methods_and_checks": ["Plane-wave PAW DFT, with waves that fade out about a cutoff of 510 eV and end at 561, the one k-point (¼, ¼, ¼) and 0.01 eV of Gaussian smearing. A learned potential proposed each route, and r²SCAN and HSE06 each relaxed its ends and its elastic band, unless a member's note says otherwise. The other hybrids are single points on HSE06's path, and the other functionals on r²SCAN's. Each member has its own lowest route, so the partner atoms can differ, as well as what the series changes. A route has a start and an end. Each is this route's own local minimum, with the reactants or the products side by side, and their lowest form can lie well under it. Against 10 measured activation energies of H₂'s reaction with dangling bonds and of the H's loss, with zero-point terms, HSE06 was 0.35 eV off on average (16% of their size). That missed our marks, but beat predicting no change between like cases. The others' mean misses were: HISS 0.36 eV (17%), r²SCAN 0.39 eV (18%). At the Si and Ge of a channel, its barriers counted from H₂ in the gas were on average 0.33 eV too low (21%), and its energies to free an H atom 0.48 eV too high (18%). Some of the measured barriers count from H₂ dissolved in the oxide, which could move that first error by 0.1 eV (6%) either way. Those are all in Si, SiGe, SiC or SiO₂, and no other material's, passivant's or step's energy was checked. On SiO₂ on strained Si₀.₇₅Ge₀.₂₅(001): The disorder of so small a cell leaves a built-in field of about 0.5 V/nm in the film, in HSE06, which shifts its levels with depth. The alloy's order has two planes of pure Si and two of half Ge in turn, which a trend with depth will follow. The three planes beside interface 2 have no Ge."], "members": [{"member": "one of the stack's own Si–O bonds, at Si104–O144, 0.6 Å into the Si₀.₇₅Ge₀.₂₅ from interface 1, strained Si₀.₇₅Ge₀.₂₅(001) under SiO₂", "note": "In r²SCAN another route's start, with the reactants placed otherwise, lies 0.15 eV under this one's, so the barrier from there is that much higher.", "HSE06": 1.58, "HISS": 1.64, "r²SCAN": 1.75, "r²SCAN+rVV10": 1.75, "RPBE": 1.7}, {"member": "one of the stack's own Si–O bonds, at Si131–O190, 0.8 Å into the amorphous SiO₂ from interface 1, strained Si₀.₇₅Ge₀.₂₅(001) under SiO₂", "HSE06": 2.28, "HISS": 2.35, "r²SCAN": 2.38, "r²SCAN+rVV10": 2.38, "RPBE": 2.4}], "agreement": {"margin": 0.05, "all methods": {"on_each_member's_sign": {"agree": 2, "disagree": 0}, "on_each_pair's_order": {"agree": 1, "disagree": 0}}, "HISS against HSE06": {"on_each_member's_sign": {"agree": 2, "disagree": 0}, "on_each_pair's_order": {"agree": 1, "disagree": 0}, "mean_difference": 0.065, "mean_absolute_difference_as_percent_of_the_mean_size": 3.4, "mean_absolute_difference_in_changes_between_members_as_percent_of_their_mean_size": 1.4}, "r²SCAN against HSE06": {"on_each_member's_sign": {"agree": 2, "disagree": 0}, "on_each_pair's_order": {"agree": 1, "disagree": 0}, "mean_difference": 0.135, "mean_absolute_difference_as_percent_of_the_mean_size": 7.0, "mean_absolute_difference_in_changes_between_members_as_percent_of_their_mean_size": 10.0}, "r²SCAN+rVV10 against HSE06": {"on_each_member's_sign": {"agree": 2, "disagree": 0}, "on_each_pair's_order": {"agree": 1, "disagree": 0}, "mean_difference": 0.135, "mean_absolute_difference_as_percent_of_the_mean_size": 7.0, "mean_absolute_difference_in_changes_between_members_as_percent_of_their_mean_size": 10.0}, "RPBE against HSE06": {"on_each_member's_sign": {"agree": 2, "disagree": 0}, "on_each_pair's_order": {"agree": 1, "disagree": 0}, "mean_difference": 0.12, "mean_absolute_difference_as_percent_of_the_mean_size": 6.2, "mean_absolute_difference_in_changes_between_members_as_percent_of_their_mean_size": 0.0}}}, {"quantity": "the top's height over the separated reactants, with the site neutral, any molecule in the gas and any carrier at the band edge of Si₀.₇₅Ge₀.₂₅, in eV", "methods_and_checks": ["Plane-wave PAW DFT, with waves that fade out about a cutoff of 510 eV and end at 561, the one k-point (¼, ¼, ¼) and 0.01 eV of Gaussian smearing. A learned potential proposed each route, and r²SCAN and HSE06 each relaxed its ends and its elastic band, unless a member's note says otherwise. The other hybrids are single points on HSE06's path, and the other functionals on r²SCAN's. Each member has its own lowest route, so the partner atoms can differ, as well as what the series changes. A route has a start and an end. Each is this route's own local minimum, with the reactants or the products side by side, and their lowest form can lie well under it. Against 10 measured activation energies of H₂'s reaction with dangling bonds and of the H's loss, with zero-point terms, HSE06 was 0.35 eV off on average (16% of their size). That missed our marks, but beat predicting no change between like cases. The others' mean misses were: HISS 0.36 eV (17%), r²SCAN 0.39 eV (18%). At the Si and Ge of a channel, its barriers counted from H₂ in the gas were on average 0.33 eV too low (21%), and its energies to free an H atom 0.48 eV too high (18%). Some of the measured barriers count from H₂ dissolved in the oxide, which could move that first error by 0.1 eV (6%) either way. Those are all in Si, SiGe, SiC or SiO₂, and no other material's, passivant's or step's energy was checked. On SiO₂ on strained Si₀.₇₅Ge₀.₂₅(001): The disorder of so small a cell leaves a built-in field of about 0.5 V/nm in the film, in HSE06, which shifts its levels with depth. The alloy's order has two planes of pure Si and two of half Ge in turn, which a trend with depth will follow. The three planes beside interface 2 have no Ge."], "members": [{"member": "one of the stack's own Si–O bonds, at Si104–O144, 0.6 Å into the Si₀.₇₅Ge₀.₂₅ from interface 1, strained Si₀.₇₅Ge₀.₂₅(001) under SiO₂", "note": "In r²SCAN another route's start, with the reactants placed otherwise, lies 0.15 eV under this one's, so the barrier from there is that much higher.", "HSE06": 2.57, "HISS": 2.71, "r²SCAN": 2.57, "r²SCAN+rVV10": 2.47, "RPBE": 2.79}, {"member": "one of the stack's own Si–O bonds, at Si131–O190, 0.8 Å into the amorphous SiO₂ from interface 1, strained Si₀.₇₅Ge₀.₂₅(001) under SiO₂", "HSE06": 3.02, "HISS": 3.16, "r²SCAN": 3.04, "r²SCAN+rVV10": 2.95, "RPBE": 3.18}], "agreement": {"margin": 0.05, "all methods": {"on_each_member's_sign": {"agree": 2, "disagree": 0}, "on_each_pair's_order": {"agree": 1, "disagree": 0}}, "HISS against HSE06": {"on_each_member's_sign": {"agree": 2, "disagree": 0}, "on_each_pair's_order": {"agree": 1, "disagree": 0}, "mean_difference": 0.14, "mean_absolute_difference_as_percent_of_the_mean_size": 5.0, "mean_absolute_difference_in_changes_between_members_as_percent_of_their_mean_size": 0.0}, "r²SCAN against HSE06": {"on_each_member's_sign": {"agree": 2, "disagree": 0}, "on_each_pair's_order": {"agree": 1, "disagree": 0}, "mean_difference": 0.01, "mean_absolute_difference_as_percent_of_the_mean_size": 0.4, "mean_absolute_difference_in_changes_between_members_as_percent_of_their_mean_size": 4.4}, "r²SCAN+rVV10 against HSE06": {"on_each_member's_sign": {"agree": 2, "disagree": 0}, "on_each_pair's_order": {"agree": 1, "disagree": 0}, "mean_difference": -0.085, "mean_absolute_difference_as_percent_of_the_mean_size": 3.0, "mean_absolute_difference_in_changes_between_members_as_percent_of_their_mean_size": 6.7}, "RPBE against HSE06": {"on_each_member's_sign": {"agree": 2, "disagree": 0}, "on_each_pair's_order": {"agree": 1, "disagree": 0}, "mean_difference": 0.19, "mean_absolute_difference_as_percent_of_the_mean_size": 6.8, "mean_absolute_difference_in_changes_between_members_as_percent_of_their_mean_size": 13.3}}}]}